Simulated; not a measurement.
{"formula": "AgGa3As2Se2", "space_group": "P-4m2", "property": "infrared spectrum", "method": {"name": "r²SCAN, from the harmonic vibrations at Γ and the Born charges", "program": "dft", "known_error": "In our tests of r²SCAN on 200 measured infrared and Raman lines of 41 crystals, half of the frequencies were within 1.6% and nine in ten within 7%, soft ones worst, but no intensity was compared with a measurement."}, "notes": ["By symmetry, the optical modes are 3A1, seen in Raman spectra alone; and 4B2 + 7E, seen in both Raman and infrared spectra.", "Only a few kinds of bond are examined in naming a mode's motion, so it may also stretch others.", "The lines are at their harmonic, transverse frequencies. Stability away from Γ wasn't calculated. Intensities are areas, averaged over directions and for a mole of the formula as it's written. A relative one has the largest as 100, and is null where symmetry forbids the line. Brackets give the direction of the field that is absorbed. Only the main shares of the kinetic energy are given.", "The remaining notes are on the crystal's structure and ground state.", "r²SCAN puts Cu's and Ag's filled d levels too high, so such a compound's gap is typically 0.6 to 1.1 eV too narrow, and can close."], "caution": "Some of these results are doubtful; see the notes after them.", "structure": {"cell": {"a": 3.992, "c": 11.979}, "sites": [["Ag", "1a", 0, 0, 0], ["Ga", "1d", 0, 0, 0.5], ["Ga", "2f", 0.5, 0.5, 0.2637], ["As", "2g", 0, 0.5, 0.3815], ["Se", "2g", 0, 0.5, 0.855]], "relaxed_in": "r²SCAN", "starting_structure": "a calculated one, made by putting other elements into a structure from the Materials Project or the Crystallography Open Database and relaxing it with the learned potential PET-OMat"}, "values": {"infrared_active_lines": 11, "strongest_line_cm-1": 263, "its_intensity_km_per_mol": 502, "total_intensity_km_per_mol": 1353, "highest_polar_longitudinal_frequency_cm-1": 285, "lines": [{"frequency_cm-1": 33, "symmetry": "E (⊥ c)", "relative_intensity": 0, "raman_active": true, "kinetic_energy": "Ag 57%, Se 21%"}, {"frequency_cm-1": 61, "symmetry": "E (⊥ c)", "relative_intensity": 0, "raman_active": true, "kinetic_energy": "Ga 54%, As 28%, Se 18%"}, {"frequency_cm-1": 79, "symmetry": "E (⊥ c)", "relative_intensity": 0, "raman_active": true, "kinetic_energy": "Ga 58%, As 30%"}, {"frequency_cm-1": 105, "symmetry": "B2 (∥ c)", "relative_intensity": 2, "raman_active": true, "kinetic_energy": "Ag 65%, As 20%"}, {"frequency_cm-1": 110, "symmetry": "A1", "relative_intensity": null, "raman_active": true, "kinetic_energy": "Se 46%, Ga 38%, As 16%"}, {"frequency_cm-1": 137, "symmetry": "E (⊥ c)", "relative_intensity": 16, "raman_active": true, "kinetic_energy": "Se 73%, Ag 24%"}, {"frequency_cm-1": 167, "symmetry": "B2 (∥ c)", "relative_intensity": 8, "raman_active": true, "kinetic_energy": "Se 49%, Ga 24%, Ag 17%"}, {"frequency_cm-1": 210, "symmetry": "A1", "relative_intensity": null, "raman_active": true, "kinetic_energy": "As 58%, Se 39%"}, {"frequency_cm-1": 213, "symmetry": "E (⊥ c)", "relative_intensity": 82, "raman_active": true, "kinetic_energy": "Se 50%, Ga 50%", "motion": "stretches Ga–Se"}, {"frequency_cm-1": 253, "symmetry": "E (⊥ c)", "relative_intensity": 0, "raman_active": true, "kinetic_energy": "As 57%, Ga 43%", "motion": "stretches Ga–As"}, {"frequency_cm-1": 253, "symmetry": "B2 (∥ c)", "relative_intensity": 22, "raman_active": true, "kinetic_energy": "Ga 76%, Se 24%", "motion": "stretches Ga–Se and Ga–As"}, {"frequency_cm-1": 263, "symmetry": "E (⊥ c)", "relative_intensity": 100, "raman_active": true, "kinetic_energy": "As 52%, Ga 48%", "motion": "stretches Ga–As"}, {"frequency_cm-1": 273, "symmetry": "B2 (∥ c)", "relative_intensity": 38, "raman_active": true, "kinetic_energy": "Ga 52%, As 47%", "motion": "stretches Ga–As"}, {"frequency_cm-1": 278, "symmetry": "A1", "relative_intensity": null, "raman_active": true, "kinetic_energy": "Ga 58%, As 26%, Se 16%", "motion": "stretches Ga–As and Ga–Se"}]}, "ground_state": {"method": "r²SCAN", "program": "dft", "energy_above_hull_meV_per_atom": 16, "magnetic_order": "none"}, "notes_on_the_results": {"notes": ["The second strongest line, at 213 cm⁻¹, is 82% as strong as the strongest, so a small error could make them change places.", "The Born charges, as means over directions and each element's atoms, are 1.37 for Ag, 2.24 for Ga, −1.94 for As and −2.10 for Se. A line's dipole needn't follow from the mean Born charges, since their principal values run from 1.63 to 2.71 for Ga and from −2.93 to −1.41 for Se."]}, "run_times": {"this_property": ["r²SCAN DFPT Γ-point phonons, permittivity and Born charges with their ground state (8 atoms, 196 k-points, further k-points of its own for the field's response): 1.8 min on 16 vCPUs (AMD EPYC)."]}}